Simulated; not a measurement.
{"formula": "SrZn2Sb2", "space_group": "P-3m1", "property": "phonon-limited electrical resistivity", "method": {"name": "An attempt at harmonic phonons and their coupling to the electrons by linear response in PBEsol, with spin–orbit coupling", "program": "dft", "known_error": "In our tests on 16 heavy metals it gave 0.6 to 1.3 times the measured resistivities, and typically 0.85 times."}, "notes": ["The second relaxation and the linear response have no dispersion forces.", "The second relaxation has no spin–orbit coupling.", "It's in PBEsol since the DFT code's linear response in r²SCAN doesn't take spin–orbit coupling."], "caution": "The crystal's structure or ground state is in some doubt; see the notes after the results.", "structure": {"cell": {"a": 4.486, "c": 7.684}, "sites": [["Sr", "1a", 0, 0, 0], ["Zn", "2d", "1/3", "2/3", 0.3669], ["Sb", "2d", "1/3", "2/3", 0.729]], "relaxed_in": "r²SCAN+rVV10", "starting_structure": "a measured one from the Crystallography Open Database"}, "values": {"resistivity_300K_microohm_cm": null}, "ground_state": {"method": "r²SCAN+rVV10", "program": "dft", "energy_above_hull_meV_per_atom": 0, "magnetic_order": "none"}, "notes_on_the_results": {"notes": ["No value is given. In PBEsol it has an imaginary harmonic phonon, of 1.1i meV at q = (0, 0, 0.5) in the reciprocal axes of the cell that is given, which is small enough to be an error of the meshes or the functional. Over the two modes of that frequency, Sb has 43% of the atoms' mean square displacement, Zn 41% and Sr 16%. That displacement is 100% in the plane of a and b. Of the mean square motion between Sb and its nearest neighbours (Zn), nearly all is across the bonds. There were 2 runs, in which the phonons' mesh, the k-points and the Fermi surface's mesh stood for supercells of the following widths. At 13, 27 and 81 Å, a calculated phonon was imaginary, at 1.5i meV. At 13, 40 and 81 Å, a calculated phonon was imaginary, at 1.1i meV. For the linear response, the crystal was first relaxed again in PBEsol, where its volume is 1.5% smaller.", "The remaining notes are on the crystal's structure and ground state.", "Learned potentials relaxed some other structures of this formula and put them higher, and DFT didn't calculate them, so one may still be lower.", "The ground state's bands, in r²SCAN+rVV10, touch or overlap only slightly, and that functional can close a real gap."]}, "run_times": {"this_property": ["PBEsol single point, 2 runs (5 atoms): 7 s (75 k-points) and 9 s (847 k-points) on 4 vCPUs (AMD EPYC).", "PBEsol relaxation (5 atoms, 375 k-points, 5 steps): 14 s on 4 vCPUs (AMD EPYC).", "PBEsol+SOC DFPT electron–phonon coupling with its ground state, Boltzmann resistivity and Eliashberg equations, stopped early after an imaginary phonon, 2 runs (5 atoms, 18-point q-mesh): 27 min (144 k-points) and 42 min (486 k-points) on 60 vCPUs (Intel Xeon).", "Together these used 69 vCPU-hours."]}}